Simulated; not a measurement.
{"formula": "AgVO3·H2O", "space_group": "Pnma", "property": "doping limits", "method": {"name": "r²SCAN+rVV10 supercells of the charged native defects, at one k-point, corrected for their size, and set against HSE06's band edges", "program": "VASP 6.6.1, with our DFT code for the band edges and the permittivity, and pydefect 0.10.1 for the correction", "known_error": "Where two crystals' limits differed by 0.75 eV or more, the one with the lower value had reached the higher measured carrier density in 26 of 26 p-type pairs, mostly against three oxides, and 36 of 47 n-type ones, and in wide gaps the limits can be too hopeful by 0.7 eV or more."}, "notes": ["A limit is the Fermi level at which the first of these native defects costs nothing, and says nothing of whether a dopant dissolves or is shallow.", "The remaining notes are on the crystal's structure and ground state.", "r²SCAN+rVV10 puts Cu's and Ag's filled d levels too high, so such a compound's gap is typically 0.8 to 1.5 eV too narrow, and can close."], "caution": "Some of these results are doubtful; see the notes after them.", "structure": {"cell": {"a": 6.565, "b": 3.69, "c": 15.382}, "sites": [["Ag", "4c", 0.0861, 0.25, 0.0941], ["V", "4c", 0.3804, 0.25, 0.9387], ["O", "4c", 0.0842, 0.25, 0.4685], ["O", "4c", 0.1243, 0.25, 0.9453], ["O", "4c", 0.1995, 0.25, 0.2282], ["O", "4c", 0.4513, 0.25, 0.8372], ["H", "8d", 0.1427, 0.0449, 0.2608]], "relaxed_in": "r²SCAN+rVV10", "starting_structure": "a measured one from the Crystallography Open Database"}, "values": {"host_band_gap_eV": 3.33, "p_type_limit_above_valence_band_eV": null, "n_type_limit_below_conduction_band_eV": null, "growth_for_these_limits": "the best for each doping"}, "ground_state": {"method": "r²SCAN+rVV10", "program": "our DFT code", "energy_above_hull_meV_per_atom": 57, "magnetic_order": "none"}, "notes_on_the_results": {"notes": ["The limits are from vacancies of Ag, V, O and H; interstitial Ag, V, O and H; the antisites O on Ag, O on V, O on H, Ag on O, V on O, V on Ag, H on O, Ag on V and H on V. Of the sites of O, only three were calculated. Net charges are in brackets, with any spin. With its electrons paired, each is taken at its usual charges, or, if it has none, at growing charges of both signs, up to one that is too great for it, and beyond 4 only as far as its ions' full charges lead. Unpaired electrons are tried where one of those states has a level for them. A listed state needn't be the defect's stable one anywhere in the gap, and at a high charge may include carriers that the host traps beside it. The supercell has 128 atoms, and its images lie 9.9 Å apart. There, at one mean-value k-point, away from Γ, VASP relaxed 129 defect structures with PBEsol, and then, with r²SCAN+rVV10, each defect's best at each charge that it held. A relaxation stops, often at its first step in the second functional, once it is predicted to gain under 4 meV more in the first or 8 meV in the second, and that gain is counted. One that runs out of steps may have up to 50 meV left. The size correction (after Kumagai and Oba) uses a static permittivity taken as 6.3 to 14.6 by axis. In our DFT code's perturbation theory with r²SCAN a polar vibration is too near zero in frequency to fix the permittivity, and that vibration is taken as real and very soft.", "Aligned by the mean electrostatic potential, HSE06's valence-band top lies 0.73 eV below r²SCAN+rVV10's, and its conduction-band bottom 0.57 eV above r²SCAN+rVV10's, whose gap is 2.04 eV with the supercell's settings. HSE06 can make a gap this wide too narrow, and both limits too hopeful. In our tests the limits were up to 0.7 eV too hopeful in main-group oxides and nitrides, and the gaps fell shortest in salts, while those of titanates and a tantalate were about right. The chemical potentials are bounded by the crystal's competing phases, calculated in our DFT code with r²SCAN+rVV10 at 0 K, and by H₂ and O₂ at 1000 K and 1 bar, with free energies from CODATA and the NIST-JANAF tables. Any lower form of its own formula is ignored. These energies put the crystal 57 meV per atom above its competing phases of other formulas, so it is taken as level with them, which narrows the chemical potentials' range or fixes them. No growth is in equilibrium with so unstable a crystal. Its own atoms' chemical potentials are on average 0.06 eV higher than those that are used, and one element's may be many times that, which could shift a limit either way.", "p-type limit: not settled, since the whole cell rearranged around interstitial V (5+) and V on Ag (4+), which might pin first. The structures that did settle put it at 1.34 eV or more, counted from the valence-band top into the gap. With the Fermi level at that value, interstitial Ag (+) costs nothing. This is with chemical potentials, counted from the elements at 0 K, of −0.02 eV for Ag, −6.10 eV for V, −1.10 eV for O and −1.05 eV for H, in equilibrium with O₂ gas at 1000 K and 1 bar, solid H₂O from the Materials Project, solid AgVO₃ from the Materials Project and solid Ag₂V₄O₁₁ from the Materials Project.", "In that growth, with the Fermi level at the valence-band top, the formation energies, in the order in which the donors would pin it, are −1.34 eV for interstitial Ag (+), −0.66 eV for interstitial H (+), −0.92 eV for Ag on O (2+, spin 1/2), −0.90 eV for the O vacancy (2+), −1.35 eV for V on O (4+, spin 1/2), −0.32 eV for V on O (3+, spin 2), 0.18 eV for Ag on O (+), 0.36 eV for the O vacancy (+, spin 1/2), 0.99 eV for O on Ag (2+, spin 3/2), 1.14 eV for V on O (2+, spin 5/2), 2.65 eV for O on Ag (3+), 1.33 eV for H on O (+), 1.37 eV for O on Ag (+, spin 1), 2.35 eV for O on H (+) and 3.98 eV for V on O (+, spin 1). Where a defect costs more at a greater charge, by these energies it never takes that charge with the Fermi level in the gap. For Ag on O (3+), a lower form of V on O (+, spin 1), V on O (5+), V on O (7+) and a lower form of V on O (2+, spin 5/2) there is only a rough estimate from PBEsol, by which each would pin the Fermi level later. Interstitial Ag (+) has 4 O at 2.17 to 2.42 Å, and 2 H atoms have moved 1.0 to 1.1 Å away from it.", "n-type limit: not settled, since a calculation gave no energy for the V vacancy (3−) and interstitial O (2−), which might pin first. The structures that did settle put it at 0.95 eV or more, counted from the conduction-band bottom into the gap. With the Fermi level at that value, the Ag vacancy (−) costs nothing. This is with chemical potentials, counted from the elements at 0 K, of 0.00 eV for Ag, −6.02 eV for V, −1.13 eV for O and −1.03 eV for H, in equilibrium with elemental Ag, solid H₂O from the Materials Project, solid AgVO₃ from the Materials Project and solid Ag₂V₄O₁₁ from the Materials Project.", "In that growth, with the Fermi level at the conduction-band bottom, the formation energies, in the order in which the acceptors would pin it, are −0.95 eV for the Ag vacancy (−), −0.49 eV for the H vacancy (−), −0.87 eV for Ag on V (3−, spin 1/2), −0.95 eV for H on V (4−), −0.87 eV for Ag on V (4−), −0.30 eV for H on V (3−, spin 1/2), 0.20 eV for H on V (2−), 1.42 eV for O on V (3−), 1.04 eV for Ag on V (2−), 2.03 eV for O on V (2−, spin 1/2), 1.25 eV for O on H (−), 1.43 eV for interstitial H (−), 1.47 eV for H on V (−, spin 1/2), 1.94 eV for O on Ag (−), 3.60 eV for Ag on O (−) and 3.75 eV for O on V (−). For a lower form of Ag on V (2−), Ag on V (−), V on O (−) and a lower form of H on V (4−) there is only a rough estimate from PBEsol, by which each would pin the Fermi level later. Around the Ag vacancy (−), its 4 nearest O (at first 2.19 to 2.38 Å away) move by up to 0.4 Å outwards.", "The O vacancy (3+), O on Ag (4+), O on V (+), O on H (3+) and O on H (2+) are left out, since each doesn't hold that charge here, and takes electrons from the valence band or from distant atoms. The V vacancy (5−), the V vacancy (4−), O on Ag (3−), O on Ag (2−), O on V (5−), O on V (4−), O on H (3−), O on H (2−), Ag on O (3−), Ag on O (2−), V on O (3−) and V on O (2−) are left out, since each doesn't hold that charge here, and gives electrons to the conduction band or to distant atoms. Whether a defect holds a charge was tested only in PBEsol or r²SCAN, so a state that is left out might be held with the Fermi level between r²SCAN's band edge and HSE06's. One of the runs for V on O (5+) gave no usable energy, so a cheaper form may have been missed. A hole or an electron in a wide orbital that is made of a band's own states is taken to move with that band's edge from r²SCAN to HSE06. The formation energies above include that change, which is 1.45 eV for O on Ag (3+), 0.73 eV for O on Ag (2+, spin 3/2) and 1.13 eV for Ag on O (−).", "The remaining notes are on the crystal's structure and ground state.", "The crystal's relaxation moved far from the starting structure.", "Its volume ends 9% smaller and its cell's a ends 8% shorter than in the measured structure from which it began. The calculation leaves out thermal and zero-point expansion."]}, "run_times": {"this_property": ["Our DFT code, r²SCAN single point (32 atoms, 24 k-points): 12 s on 4 vCPUs (AMD EPYC).", "Our DFT code, r²SCAN single point (32 atoms, 108 k-points): 17 s on 16 vCPUs (AMD EPYC).", "Our DFT code, r²SCAN single point with band energies, 3 runs (32 atoms, 24 k-points): from 10 s (bands at 25 k-points) to 14 s (bands at 36 k-points) on 16 vCPUs (AMD EPYC), summing to 38 s.", "Our DFT code, HSE06 single point with band energies (32 atoms, 24 k-points, bands at 3 k-points): 2.7 min on 16 vCPUs (AMD EPYC).", "Our DFT code, r²SCAN single point with band energies (32 atoms, 64 k-points, bands at 4 k-points): 9 s on 16 vCPUs (AMD EPYC).", "Our DFT code, r²SCAN DFPT Γ-point phonons, permittivity and Born charges with their ground state (32 atoms, 40 k-points, further k-points of its own for the field's response): 76 s on 16 vCPUs (AMD EPYC).", "pydefect, finite-size charge corrections, 168 runs: 2 to 6 s each on 4 vCPUs (AMD EPYC), summing to 8.9 min.", "Its runs, timed or not, include those on the perfect crystal, and any on an element, but not those behind its hull of competing phases."]}}